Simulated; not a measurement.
{"formula": "PbZrF6", "space_group": "Cmme", "property": "effective masses", "method": {"name": "r²SCAN without spin–orbit coupling or phonons, as the bare bands' conductivity masses, averaged over each edge's carriers at 300 K", "program": "The DFT code and BoltzTraP2 26.3.1", "known_error": "Without spin–orbit coupling, masses in compounds of Tl, Pb, Bi, Po or At can be far off, and in our tests on two lead chalcogenides were about four times the measured ones or more."}, "notes": ["A carrier's mass is the harmonic mean over directions.", "The distance to the next band is the least at one k-point, among the states within 0.1 eV of the edge.", "Spin–orbit coupling on its heavy atoms can change the masses markedly.", "Values are capped at 50 mₑ. A heavier mass is only rough, and the interpolation's noise can make it far too light.", "Coordinates of k are in the reciprocal axes of the conventional cell.", "The remaining notes are on the crystal's structure and ground state.", "The gap of a halide in r²SCAN is typically 25 to 35% too narrow, by our tests.", "With spin–orbit coupling a gap in r²SCAN is usually too narrow, so it needn't be nearer the real one than the gap without."], "values": {"electron_mass_mₑ": 2.1, "electron_masses_by_direction_mₑ": {"along a": 0.73, "along c": 49, "along b": "over 50"}, "electron_density_of_states_mass_mₑ": 9.1, "effective_density_of_conduction_states_at_300_K_per_cm3": 6.8e+20, "conduction_bottom_at": "near k = (0, 1, 0.18)", "distance_to_the_next_conduction_band_eV": 0.36, "hole_mass_mₑ": 1.0, "hole_masses_by_direction_mₑ": {"along b": 0.72, "along c": 0.76, "along a": 5.4}, "hole_density_of_states_mass_mₑ": 1.5, "effective_density_of_valence_states_at_300_K_per_cm3": 4.7e+19, "valence_top_at": "zone-boundary point k = (0, 1, 0)", "distance_to_the_next_valence_band_eV": 0.52}, "structure": {"cell": {"a": 7.542, "b": 11.221, "c": 5.334}, "sites": [["Pb", "4g", 0, 0.25, 0.4686], ["Zr", "4a", 0.25, 0, 0], ["F", "8m", 0, 0.0701, 0.1616], ["F", "16o", 0.1871, 0.1281, 0.7441]], "relaxed_in": "r²SCAN", "starting_structure": "a calculated one from the Materials Project"}, "ground_state": {"method": "r²SCAN", "program": "dft", "energy_above_hull_meV_per_atom": 0, "magnetic_order": "none"}, "notes_on_the_results": {"notes": ["The conduction band comes within 0.02 eV of its bottom at the zone-boundary point k = (0, 1, 0) too.", "Electrons, whose edge lies at a point near k = (0, 1, 0.18): 0.73 mₑ along a, 49.2 along c and 59 along b, with a harmonic mean of 2.14. Their band comes within 0.02 eV of that edge at the zone-boundary point k = (0, 1, 0), where the gap counts as direct. Their density-of-states mass, with all bands and valleys, is 9.05 mₑ. At the edge's own wavevector, the next band lies 0.45 eV higher. Among the states within 0.1 eV of the edge, that vertical distance falls to about 0.36 eV."]}, "run_times": {"this_property": ["r²SCAN single point with band energies, 2 runs (16 atoms, 54 k-points): 8 s (bands at 1 k-point) and 16 s (bands at 48 k-points) on 4 vCPUs (AMD EPYC).", "r²SCAN single point with band energies, 4 runs (16 atoms, 54 k-points): from 12 s (bands at 278 k-points) to 16 s (bands at 320 k-points) on 16 vCPUs (AMD EPYC), summing to 54 s.", "BoltzTraP2, band interpolation and Boltzmann transport (16 atoms, 4 bands, 544 irreducible k-points): 4 s on 4 vCPUs (AMD EPYC).", "Together these used 16 vCPU-minutes."]}}